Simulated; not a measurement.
{"formula": "Hf3V8W", "space_group": "P3m1", "property": "optical response and colour of a metal", "method": {"name": "r²SCAN", "program": "dft", "known_error": "In our tests on 21 metals, its reflectance near 633 nm missed the measured one by 4 percentage points in the median, but by 19 to 28 in copper, TiN and AuAl₂, and in an earlier test by 38 in VN."}, "notes": ["The spectrum is that of independent particles, without local fields or spin–orbit coupling. The free electrons' damping isn't calculated, but taken as 0.1 eV. The transitions between bands are smeared by 0.1 eV, and their lifetimes, which would smooth peaks and dips, are left out.", "A reflectance is a flat surface's at normal incidence, and the colour is that of its mirror reflection in daylight. They and ε are means over polarisations. The film is free-standing and has that mean ε, and the sunlight is AM1.5G. The sphere is far smaller than the wavelength, and a value for a range is a mean over photon energy.", "The lowest plasmon is taken as the first energy at which ε₁ rises through zero with an ε₂ under 2, or under 5 if that zero is sharp. The strongest peak of energy loss can lie far higher. Over 8 eV ε₁ often grazes zero, so the plasmon can be many eV wide, and another zero could have counted. Its energy hasn't been tested against measurement."], "values": {"unscreened_plasma_energy_of_free_electrons_eV": 2.42, "least_unscreened_plasma_energy_over_polarisations_eV": 2.19, "polarisation_of_plasmon_and_onset": "across c", "lowest_plasmon_eV": 19.78, "interband_onset_eV": null, "reflectance_percent": {"450 nm": 62, "550 nm": 62, "633 nm": 63, "650 nm": 63}, "permittivity_at_633_nm": {"ε1": -1.9, "ε2": 35}, "interband_ε2": {"0.5 eV": 106, "0.75 eV": 64, "1 eV": 45, "1.25 eV": 39, "1.5 eV": 38, "2 eV": 33, "3 eV": 20, "5 eV": 9.4}, "plasmonic_quality_−ε1/ε2_at_633_nm": 0.06, "colour_CIELAB": {"L*": 83, "a*": 0, "b*": 0, "C*": 1}, "sunlight_absorbed_by_an_opaque_piece_percent": 36, "daylight_through_a_10_nm_film_percent": 13, "width_of_hyperbolic_range_eV": 0.0, "absorption_of_a_small_sphere_in_water_um2_per_um3": {"400 to 700 nm": 9.9, "700 to 1350 nm": 3.6}, "mean_interband_ε2_from_800_to_2500_nm": 53}, "structure": {"cell": {"a": 5.114, "c": 8.226}, "sites": [["Hf", "1a", 0, 0, 0], ["Hf", "1a", 0, 0, 0.3789], ["Hf", "1b", "1/3", "2/3", 0.5111], ["V", "1c", "2/3", "1/3", 0.4423], ["V", "1c", "2/3", "1/3", 0.9398], ["V", "3d", 0.4962, 0.5038, 0.183], ["V", "3d", 0.8359, 0.1641, 0.6975], ["W", "1b", "1/3", "2/3", 0.8808]], "relaxed_in": "r²SCAN", "starting_structure": "a calculated one from the Alexandria database"}, "ground_state": {"method": "r²SCAN", "program": "dft", "energy_above_hull_meV_per_atom": 33, "magnetic_order": "none"}, "notes_on_the_results": {"notes": ["The free electrons' plasma energy is 2.42 eV (2.5 across c and 2.2 along c). The plasmon is given for light polarised across c, where the crystal conducts best. That polarisation's ε₁ first rises through zero at 1.17 eV, but with an ε₂ of 38 that is too damped to count as a plasmon. The lowest zero that is sharp, or has little loss, is the plasmon at 19.78 eV.", "For light polarised across c, the ε₂ of the transitions between bands is already over 1 at 0.3 eV, the lowest energy that is looked at, so no onset is given. A clear window, in which it stays under 1 just above the plasmon, is looked for only where the plasmon lies under 5 eV.", "The absorption of a small sphere of it in water has no strong, clear peak between 0.5 and 5 eV, but rises to 53 μm² per μm³ by 5 eV. The sphere's plasmon needs ε₁ near −3.5 and a small ε₂.", "From 1.01 eV to 1.17 eV, ε₁ is negative for one polarisation and positive for another. But to count as hyperbolic it has to be larger in size than ε₂ in both, and no such range is 0.05 eV wide. Within that stretch it comes nearest at 1.11 eV, where ε is −3.1 + 39i across c and 3.6 + 45i along c."]}, "run_times": {"this_property": ["r²SCAN single point with independent-particle optics (12 atoms, 450 k-points, 217 bands, k·p interpolation between the k-points): 5.3 min on 4 vCPUs (Intel Xeon)."]}}